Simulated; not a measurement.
{"series": "X–H + H on an anion → bare X + H₂, in a cell of charge +1 (X is the site's own atom), at the dangling bond that H113 leaves in a stack of SiO₂ on Si(001) (model 3), and in stacks of the same bonding, by the channel's share of Ge", "what_changes": "the channel's share of Ge", "about": "These values are gathered from the members' own records, and the series may have further members that aren't given here. A pair of members is compared in the methods that have both. The methods disagree on it if two put it in opposite orders, each by more than any stated margin, and it's otherwise too close to tell if one is within that margin. Signs are counted likewise. A percentage is null where the mean size is within the margin. Agreement between methods doesn't show that they're right.", "quantities": [{"quantity": "the barrier from the start, in eV", "methods_and_checks": [{"for": ["0%: a dangling bond on Si, backed by three O, with Si"], "about": "Plane-wave PAW DFT, with waves that fade out about a cutoff of 510 eV and end at 561, the one k-point (¼, ¼, ¼) and 0.01 eV of Gaussian smearing. A learned potential proposed each route, and r²SCAN and HSE06 each relaxed its ends and its elastic band, unless a member's note says otherwise. The other hybrids are single points on HSE06's path, and the other functionals on r²SCAN's. Each member has its own lowest route, so the partner atoms can differ, as well as what the series changes. A route has a start and an end. Each is this route's own local minimum, with the reactants or the products side by side, and their lowest form can lie well under it. A site alone was relaxed once from the clean stack's structure, with no search for lower forms. Against 10 measured activation energies of H₂'s reaction with dangling bonds and of the H's loss, with zero-point terms, HSE06 was 0.35 eV off on average (16% of their size). That missed our marks, but beat predicting no change between like cases. The others' mean misses were: HISS 0.36 eV (17%), r²SCAN 0.39 eV (18%). At the Si and Ge of a channel, its barriers counted from H₂ in the gas were on average 0.33 eV too low (21%), and its energies to free an H atom 0.48 eV too high (18%). Some of the measured barriers count from H₂ dissolved in the oxide, which could move that first error by 0.1 eV (6%) either way. Those are all in Si, SiGe, SiC or SiO₂, and no other material's, passivant's or step's energy was checked. For SiO₂ on Si(001) (model 3), the HSE06 barrier for holes from Si into amorphous SiO₂, as a mean over its interfaces, is 0.69 eV (15%) under the median of 4 laboratories' measurements. For SiO₂ on Si(001) (model 3), the HSE06 barrier for electrons from the valence edge of Si into amorphous SiO₂, as a mean over its interfaces, is 0.55 eV (13%) under the median of 2 laboratories' measurements. On SiO₂ on Si(001) (model 3): The disorder of so small a cell leaves a built-in field of about 0.5 V/nm in the film, in HSE06, which shifts its levels with depth."}, {"for": ["25%: a dangling bond on Si, backed by three O, with Si₀.₇₅Ge₀.₂₅"], "about": "Plane-wave PAW DFT, with waves that fade out about a cutoff of 510 eV and end at 561, the one k-point (¼, ¼, ¼) and 0.01 eV of Gaussian smearing. A learned potential proposed each route, and r²SCAN and HSE06 each relaxed its ends and its elastic band, unless a member's note says otherwise. The other hybrids are single points on HSE06's path, and the other functionals on r²SCAN's. Each member has its own lowest route, so the partner atoms can differ, as well as what the series changes. A route has a start and an end. Each is this route's own local minimum, with the reactants or the products side by side, and their lowest form can lie well under it. A site alone was relaxed once from the clean stack's structure, with no search for lower forms. Against 10 measured activation energies of H₂'s reaction with dangling bonds and of the H's loss, with zero-point terms, HSE06 was 0.35 eV off on average (16% of their size). That missed our marks, but beat predicting no change between like cases. The others' mean misses were: HISS 0.36 eV (17%), r²SCAN 0.39 eV (18%). At the Si and Ge of a channel, its barriers counted from H₂ in the gas were on average 0.33 eV too low (21%), and its energies to free an H atom 0.48 eV too high (18%). Some of the measured barriers count from H₂ dissolved in the oxide, which could move that first error by 0.1 eV (6%) either way. Those are all in Si, SiGe, SiC or SiO₂, and no other material's, passivant's or step's energy was checked. On SiO₂ on strained Si₀.₇₅Ge₀.₂₅(001): The disorder of so small a cell leaves a built-in field of about 0.5 V/nm in the film, in HSE06, which shifts its levels with depth. The alloy's order has two planes of pure Si and two of half Ge in turn, which a trend with depth will follow. The three planes beside interface 2 have no Ge."}, {"for": ["50%: a dangling bond on Si, backed by three O, with Si₀.₅Ge₀.₅"], "about": "Plane-wave PAW DFT, with waves that fade out about a cutoff of 510 eV and end at 561, the one k-point (¼, ¼, ¼) and 0.01 eV of Gaussian smearing. A learned potential proposed each route, and r²SCAN and HSE06 each relaxed its ends and its elastic band, unless a member's note says otherwise. The other hybrids are single points on HSE06's path, and the other functionals on r²SCAN's. Each member has its own lowest route, so the partner atoms can differ, as well as what the series changes. A route has a start and an end. Each is this route's own local minimum, with the reactants or the products side by side, and their lowest form can lie well under it. A site alone was relaxed once from the clean stack's structure, with no search for lower forms. Against 10 measured activation energies of H₂'s reaction with dangling bonds and of the H's loss, with zero-point terms, HSE06 was 0.35 eV off on average (16% of their size). That missed our marks, but beat predicting no change between like cases. The others' mean misses were: HISS 0.36 eV (17%), r²SCAN 0.39 eV (18%). At the Si and Ge of a channel, its barriers counted from H₂ in the gas were on average 0.33 eV too low (21%), and its energies to free an H atom 0.48 eV too high (18%). Some of the measured barriers count from H₂ dissolved in the oxide, which could move that first error by 0.1 eV (6%) either way. Those are all in Si, SiGe, SiC or SiO₂, and no other material's, passivant's or step's energy was checked. For SiO₂ on strained Si₀.₅Ge₀.₅(001), the HSE06 barrier for electrons from Si₀.₅Ge₀.₅ into amorphous SiO₂, as a mean over its interfaces, is 0.70 eV (23%) under one laboratory's measurement. On SiO₂ on strained Si₀.₅Ge₀.₅(001): The disorder of so small a cell leaves a built-in field of about 0.5 V/nm in the film, in HSE06, which shifts its levels with depth."}], "members": [{"member": "0%: a dangling bond on Si, backed by three O, with Si", "HSE06": 0.75, "HISS": 0.85, "r²SCAN": 0.65}, {"member": "25%: a dangling bond on Si, backed by three O, with Si₀.₇₅Ge₀.₂₅", "HSE06": 0.75, "HISS": 0.85, "r²SCAN": 0.65}, {"member": "50%: a dangling bond on Si, backed by three O, with Si₀.₅Ge₀.₅", "HSE06": 0.78, "HISS": 0.87, "r²SCAN": 0.69}], "agreement": {"margin": 0.05, "all methods": {"on_each_member's_sign": {"agree": 3, "disagree": 0}, "on_each_pair's_order": {"agree": 0, "disagree": 0, "too_close_to_tell": 3}}, "HISS against HSE06": {"on_each_member's_sign": {"agree": 3, "disagree": 0}, "on_each_pair's_order": {"agree": 0, "disagree": 0, "too_close_to_tell": 3}, "mean_difference": 0.0967, "mean_absolute_difference_as_percent_of_the_mean_size": 12.7, "mean_absolute_difference_in_changes_between_members_as_percent_of_their_mean_size": null}, "r²SCAN against HSE06": {"on_each_member's_sign": {"agree": 3, "disagree": 0}, "on_each_pair's_order": {"agree": 0, "disagree": 0, "too_close_to_tell": 3}, "mean_difference": -0.0967, "mean_absolute_difference_as_percent_of_the_mean_size": 12.7, "mean_absolute_difference_in_changes_between_members_as_percent_of_their_mean_size": null}}}, {"quantity": "the reverse barrier, in eV", "methods_and_checks": [{"for": ["0%: a dangling bond on Si, backed by three O, with Si"], "about": "Plane-wave PAW DFT, with waves that fade out about a cutoff of 510 eV and end at 561, the one k-point (¼, ¼, ¼) and 0.01 eV of Gaussian smearing. A learned potential proposed each route, and r²SCAN and HSE06 each relaxed its ends and its elastic band, unless a member's note says otherwise. The other hybrids are single points on HSE06's path, and the other functionals on r²SCAN's. Each member has its own lowest route, so the partner atoms can differ, as well as what the series changes. A route has a start and an end. Each is this route's own local minimum, with the reactants or the products side by side, and their lowest form can lie well under it. A site alone was relaxed once from the clean stack's structure, with no search for lower forms. Against 10 measured activation energies of H₂'s reaction with dangling bonds and of the H's loss, with zero-point terms, HSE06 was 0.35 eV off on average (16% of their size). That missed our marks, but beat predicting no change between like cases. The others' mean misses were: HISS 0.36 eV (17%), r²SCAN 0.39 eV (18%). At the Si and Ge of a channel, its barriers counted from H₂ in the gas were on average 0.33 eV too low (21%), and its energies to free an H atom 0.48 eV too high (18%). Some of the measured barriers count from H₂ dissolved in the oxide, which could move that first error by 0.1 eV (6%) either way. Those are all in Si, SiGe, SiC or SiO₂, and no other material's, passivant's or step's energy was checked. For SiO₂ on Si(001) (model 3), the HSE06 barrier for holes from Si into amorphous SiO₂, as a mean over its interfaces, is 0.69 eV (15%) under the median of 4 laboratories' measurements. For SiO₂ on Si(001) (model 3), the HSE06 barrier for electrons from the valence edge of Si into amorphous SiO₂, as a mean over its interfaces, is 0.55 eV (13%) under the median of 2 laboratories' measurements. On SiO₂ on Si(001) (model 3): The disorder of so small a cell leaves a built-in field of about 0.5 V/nm in the film, in HSE06, which shifts its levels with depth."}, {"for": ["25%: a dangling bond on Si, backed by three O, with Si₀.₇₅Ge₀.₂₅"], "about": "Plane-wave PAW DFT, with waves that fade out about a cutoff of 510 eV and end at 561, the one k-point (¼, ¼, ¼) and 0.01 eV of Gaussian smearing. A learned potential proposed each route, and r²SCAN and HSE06 each relaxed its ends and its elastic band, unless a member's note says otherwise. The other hybrids are single points on HSE06's path, and the other functionals on r²SCAN's. Each member has its own lowest route, so the partner atoms can differ, as well as what the series changes. A route has a start and an end. Each is this route's own local minimum, with the reactants or the products side by side, and their lowest form can lie well under it. A site alone was relaxed once from the clean stack's structure, with no search for lower forms. Against 10 measured activation energies of H₂'s reaction with dangling bonds and of the H's loss, with zero-point terms, HSE06 was 0.35 eV off on average (16% of their size). That missed our marks, but beat predicting no change between like cases. The others' mean misses were: HISS 0.36 eV (17%), r²SCAN 0.39 eV (18%). At the Si and Ge of a channel, its barriers counted from H₂ in the gas were on average 0.33 eV too low (21%), and its energies to free an H atom 0.48 eV too high (18%). Some of the measured barriers count from H₂ dissolved in the oxide, which could move that first error by 0.1 eV (6%) either way. Those are all in Si, SiGe, SiC or SiO₂, and no other material's, passivant's or step's energy was checked. On SiO₂ on strained Si₀.₇₅Ge₀.₂₅(001): The disorder of so small a cell leaves a built-in field of about 0.5 V/nm in the film, in HSE06, which shifts its levels with depth. The alloy's order has two planes of pure Si and two of half Ge in turn, which a trend with depth will follow. The three planes beside interface 2 have no Ge."}, {"for": ["50%: a dangling bond on Si, backed by three O, with Si₀.₅Ge₀.₅"], "about": "Plane-wave PAW DFT, with waves that fade out about a cutoff of 510 eV and end at 561, the one k-point (¼, ¼, ¼) and 0.01 eV of Gaussian smearing. A learned potential proposed each route, and r²SCAN and HSE06 each relaxed its ends and its elastic band, unless a member's note says otherwise. The other hybrids are single points on HSE06's path, and the other functionals on r²SCAN's. Each member has its own lowest route, so the partner atoms can differ, as well as what the series changes. A route has a start and an end. Each is this route's own local minimum, with the reactants or the products side by side, and their lowest form can lie well under it. A site alone was relaxed once from the clean stack's structure, with no search for lower forms. Against 10 measured activation energies of H₂'s reaction with dangling bonds and of the H's loss, with zero-point terms, HSE06 was 0.35 eV off on average (16% of their size). That missed our marks, but beat predicting no change between like cases. The others' mean misses were: HISS 0.36 eV (17%), r²SCAN 0.39 eV (18%). At the Si and Ge of a channel, its barriers counted from H₂ in the gas were on average 0.33 eV too low (21%), and its energies to free an H atom 0.48 eV too high (18%). Some of the measured barriers count from H₂ dissolved in the oxide, which could move that first error by 0.1 eV (6%) either way. Those are all in Si, SiGe, SiC or SiO₂, and no other material's, passivant's or step's energy was checked. For SiO₂ on strained Si₀.₅Ge₀.₅(001), the HSE06 barrier for electrons from Si₀.₅Ge₀.₅ into amorphous SiO₂, as a mean over its interfaces, is 0.70 eV (23%) under one laboratory's measurement. On SiO₂ on strained Si₀.₅Ge₀.₅(001): The disorder of so small a cell leaves a built-in field of about 0.5 V/nm in the film, in HSE06, which shifts its levels with depth."}], "members": [{"member": "0%: a dangling bond on Si, backed by three O, with Si", "HSE06": 0.33, "HISS": 0.43, "r²SCAN": 0.31}, {"member": "25%: a dangling bond on Si, backed by three O, with Si₀.₇₅Ge₀.₂₅", "HSE06": 0.34, "HISS": 0.43, "r²SCAN": 0.31}, {"member": "50%: a dangling bond on Si, backed by three O, with Si₀.₅Ge₀.₅", "HSE06": 0.34, "HISS": 0.43, "r²SCAN": 0.32}], "agreement": {"margin": 0.05, "all methods": {"on_each_member's_sign": {"agree": 3, "disagree": 0}, "on_each_pair's_order": {"agree": 0, "disagree": 0, "too_close_to_tell": 3}}, "HISS against HSE06": {"on_each_member's_sign": {"agree": 3, "disagree": 0}, "on_each_pair's_order": {"agree": 0, "disagree": 0, "too_close_to_tell": 3}, "mean_difference": 0.0933, "mean_absolute_difference_as_percent_of_the_mean_size": 27.7, "mean_absolute_difference_in_changes_between_members_as_percent_of_their_mean_size": null}, "r²SCAN against HSE06": {"on_each_member's_sign": {"agree": 3, "disagree": 0}, "on_each_pair's_order": {"agree": 0, "disagree": 0, "too_close_to_tell": 3}, "mean_difference": -0.0233, "mean_absolute_difference_as_percent_of_the_mean_size": 6.9, "mean_absolute_difference_in_changes_between_members_as_percent_of_their_mean_size": null}}}, {"quantity": "the reaction energy, in eV", "methods_and_checks": [{"for": ["0%: a dangling bond on Si, backed by three O, with Si"], "about": "Plane-wave PAW DFT, with waves that fade out about a cutoff of 510 eV and end at 561, the one k-point (¼, ¼, ¼) and 0.01 eV of Gaussian smearing. A learned potential proposed each route, and r²SCAN and HSE06 each relaxed its ends and its elastic band, unless a member's note says otherwise. The other hybrids are single points on HSE06's path, and the other functionals on r²SCAN's. Each member has its own lowest route, so the partner atoms can differ, as well as what the series changes. A route has a start and an end. Each is this route's own local minimum, with the reactants or the products side by side, and their lowest form can lie well under it. A site alone was relaxed once from the clean stack's structure, with no search for lower forms. Against 10 measured activation energies of H₂'s reaction with dangling bonds and of the H's loss, with zero-point terms, HSE06 was 0.35 eV off on average (16% of their size). That missed our marks, but beat predicting no change between like cases. The others' mean misses were: HISS 0.36 eV (17%), r²SCAN 0.39 eV (18%). At the Si and Ge of a channel, its barriers counted from H₂ in the gas were on average 0.33 eV too low (21%), and its energies to free an H atom 0.48 eV too high (18%). Some of the measured barriers count from H₂ dissolved in the oxide, which could move that first error by 0.1 eV (6%) either way. Those are all in Si, SiGe, SiC or SiO₂, and no other material's, passivant's or step's energy was checked. For SiO₂ on Si(001) (model 3), the HSE06 barrier for holes from Si into amorphous SiO₂, as a mean over its interfaces, is 0.69 eV (15%) under the median of 4 laboratories' measurements. For SiO₂ on Si(001) (model 3), the HSE06 barrier for electrons from the valence edge of Si into amorphous SiO₂, as a mean over its interfaces, is 0.55 eV (13%) under the median of 2 laboratories' measurements. On SiO₂ on Si(001) (model 3): The disorder of so small a cell leaves a built-in field of about 0.5 V/nm in the film, in HSE06, which shifts its levels with depth."}, {"for": ["25%: a dangling bond on Si, backed by three O, with Si₀.₇₅Ge₀.₂₅"], "about": "Plane-wave PAW DFT, with waves that fade out about a cutoff of 510 eV and end at 561, the one k-point (¼, ¼, ¼) and 0.01 eV of Gaussian smearing. A learned potential proposed each route, and r²SCAN and HSE06 each relaxed its ends and its elastic band, unless a member's note says otherwise. The other hybrids are single points on HSE06's path, and the other functionals on r²SCAN's. Each member has its own lowest route, so the partner atoms can differ, as well as what the series changes. A route has a start and an end. Each is this route's own local minimum, with the reactants or the products side by side, and their lowest form can lie well under it. A site alone was relaxed once from the clean stack's structure, with no search for lower forms. Against 10 measured activation energies of H₂'s reaction with dangling bonds and of the H's loss, with zero-point terms, HSE06 was 0.35 eV off on average (16% of their size). That missed our marks, but beat predicting no change between like cases. The others' mean misses were: HISS 0.36 eV (17%), r²SCAN 0.39 eV (18%). At the Si and Ge of a channel, its barriers counted from H₂ in the gas were on average 0.33 eV too low (21%), and its energies to free an H atom 0.48 eV too high (18%). Some of the measured barriers count from H₂ dissolved in the oxide, which could move that first error by 0.1 eV (6%) either way. Those are all in Si, SiGe, SiC or SiO₂, and no other material's, passivant's or step's energy was checked. On SiO₂ on strained Si₀.₇₅Ge₀.₂₅(001): The disorder of so small a cell leaves a built-in field of about 0.5 V/nm in the film, in HSE06, which shifts its levels with depth. The alloy's order has two planes of pure Si and two of half Ge in turn, which a trend with depth will follow. The three planes beside interface 2 have no Ge."}, {"for": ["50%: a dangling bond on Si, backed by three O, with Si₀.₅Ge₀.₅"], "about": "Plane-wave PAW DFT, with waves that fade out about a cutoff of 510 eV and end at 561, the one k-point (¼, ¼, ¼) and 0.01 eV of Gaussian smearing. A learned potential proposed each route, and r²SCAN and HSE06 each relaxed its ends and its elastic band, unless a member's note says otherwise. The other hybrids are single points on HSE06's path, and the other functionals on r²SCAN's. Each member has its own lowest route, so the partner atoms can differ, as well as what the series changes. A route has a start and an end. Each is this route's own local minimum, with the reactants or the products side by side, and their lowest form can lie well under it. A site alone was relaxed once from the clean stack's structure, with no search for lower forms. Against 10 measured activation energies of H₂'s reaction with dangling bonds and of the H's loss, with zero-point terms, HSE06 was 0.35 eV off on average (16% of their size). That missed our marks, but beat predicting no change between like cases. The others' mean misses were: HISS 0.36 eV (17%), r²SCAN 0.39 eV (18%). At the Si and Ge of a channel, its barriers counted from H₂ in the gas were on average 0.33 eV too low (21%), and its energies to free an H atom 0.48 eV too high (18%). Some of the measured barriers count from H₂ dissolved in the oxide, which could move that first error by 0.1 eV (6%) either way. Those are all in Si, SiGe, SiC or SiO₂, and no other material's, passivant's or step's energy was checked. For SiO₂ on strained Si₀.₅Ge₀.₅(001), the HSE06 barrier for electrons from Si₀.₅Ge₀.₅ into amorphous SiO₂, as a mean over its interfaces, is 0.70 eV (23%) under one laboratory's measurement. On SiO₂ on strained Si₀.₅Ge₀.₅(001): The disorder of so small a cell leaves a built-in field of about 0.5 V/nm in the film, in HSE06, which shifts its levels with depth."}], "members": [{"member": "0%: a dangling bond on Si, backed by three O, with Si", "HSE06": 0.42, "HISS": 0.42, "r²SCAN": 0.34}, {"member": "25%: a dangling bond on Si, backed by three O, with Si₀.₇₅Ge₀.₂₅", "HSE06": 0.42, "HISS": 0.42, "r²SCAN": 0.34}, {"member": "50%: a dangling bond on Si, backed by three O, with Si₀.₅Ge₀.₅", "HSE06": 0.45, "HISS": 0.44, "r²SCAN": 0.37}], "agreement": {"margin": 0.05, "all methods": {"on_each_member's_sign": {"agree": 3, "disagree": 0}, "on_each_pair's_order": {"agree": 0, "disagree": 0, "too_close_to_tell": 3}}, "HISS against HSE06": {"on_each_member's_sign": {"agree": 3, "disagree": 0}, "on_each_pair's_order": {"agree": 0, "disagree": 0, "too_close_to_tell": 3}, "mean_difference": -0.00333, "mean_absolute_difference_as_percent_of_the_mean_size": 0.8, "mean_absolute_difference_in_changes_between_members_as_percent_of_their_mean_size": null}, "r²SCAN against HSE06": {"on_each_member's_sign": {"agree": 3, "disagree": 0}, "on_each_pair's_order": {"agree": 0, "disagree": 0, "too_close_to_tell": 3}, "mean_difference": -0.08, "mean_absolute_difference_as_percent_of_the_mean_size": 18.6, "mean_absolute_difference_in_changes_between_members_as_percent_of_their_mean_size": null}}}]}